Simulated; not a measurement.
{"material": "Zr3Hg", "space_group": "Pm-3n (223)", "method": "Plane-wave PAW DFT in our DFT code, on a perfect, fully ordered crystal, which may really be disordered, or stable only at another pressure or temperature. The main method, r²SCAN, relaxed it at 0 K within its space group, and searched its primitive cell for a lower electronic or magnetic state. Its Fermi surface is in r²SCAN, PBEsol, LAK (the meta-GGA of Lebeda, Aschebrock and Kümmel), HSE06 and r²SCAN with spin–orbit coupling, all from that structure and any moments, with no further search. Spin–orbit coupling is left out unless it's named. The interpolated bands were cut into sheets at a row of energies, for a thermal mean at 295 K, and Chambers's formula was summed over the electrons' semiclassical orbits on them, without magnetic breakdown. Except in any section on phonons, the scattering isn't calculated. Every state is assumed to have either the same mean free path λ or the same relaxation time, whose size then cancels from the weak-field Hall coefficient. In r²SCAN, PBEsol, LAK, HSE06 and r²SCAN with spin–orbit coupling the sheets are the program's coarser ones, since the run with the usual ones failed. The Hall tensors for assumed scattering in r²SCAN, PBEsol, LAK, HSE06 and r²SCAN with spin–orbit coupling, at 295 K, and any bands' parts of them, come instead from further runs, in which our own code summed the weak-field limit of Chambers's formula over the sheets' triangles, with no orbits. Those sheets were cut at the usual accuracy, though in PBEsol, LAK, HSE06 and r²SCAN with spin–orbit coupling without the program's optional refinement.", "definitions": "The Hall tensor R is that of E = (R B) × J, and is negative for electrons. Its mean is a third of its trace. The Hall density is 1/|eR|, from that mean, and counts the carriers only for a single round pocket. ρλ is the resistivity times an equal path, and its mean is that of the mean conductivity. The Hall mobility is the size of the mean R over the mean resistivity, so in an anisotropic metal it mixes directions. It's left out where the anisotropy is extreme, or puts it above the mobility for every choice of axes. The ballistic conductance is per area of the named plane. x lies along a, y in the plane of a and b, and z at right angles to both.", "tests": "Our tests, as shares of a Hall tensor's largest component (or of 0.5e-10 m³/C, if that is more), for assumed scattering: in the main method, finer meshes and sheets moved about 4,000 metals' tensors at 0 K by a median 0.3%, about one in 100 by over 10%, and the worst by 56%. Our own sum over the triangles stands in for the orbits where the usual sheets failed, where ρλ differs over tenfold between directions, or where the tensors at 0 and 295 K lie very far apart. In PBEsol, VASP with BoltzTraP2 repeated 131 cells of up to 8 atoms within a median 2.5% for equal paths and 5% for equal times, though a tenth were over about 20% off, and the worst 73%. The finer settings moved the mean transverse magnetoresistance at 100 T nm by a median 0.3% of itself and up to 20%, where it's over 0.001%. HSE06's k-mesh is twice as coarse as the others', and neither it nor the phonons' meshes were tested.", "lab_check": "Our Hall coefficients missed their lab check, which was fixed beforehand for equal paths. In 15 nonmagnetic compounds at room temperature, two of them silicides and none an aluminide, the main method's differed from the measured ones by a median 59%, with one sign wrong, and 5 of 14 elements' signs were wrong too. For equal times the compounds' differed by 57%, with no sign wrong. With the phonons' own scattering they differed by 39%, with no sign wrong, in the 14 that gave a value. Most of the measurements are of films or were read off figures, and three doubtful ones were left out. Other studies of three of our worst misses, which we looked for only afterwards, differ from those used by up to tenfold and lie nearer to ours, so these figures may overstate our errors up to twofold.", "doubts": ["Some of these results are doubtful; see the notes after them."], "with_the_phonons'_scattering": "Its phonons weren't calculated, so its stability is unchecked too.", "Hall_coefficient_at_295_K_for_assumed_scattering_1e-10_m3_C": {"r²SCAN": {"equal_mean_free_paths": 3.16, "equal_relaxation_times": 1.04}, "PBEsol": {"equal_mean_free_paths": 5.21, "equal_relaxation_times": 2.0}, "LAK": {"equal_mean_free_paths": 2.75, "equal_relaxation_times": 0.612}, "HSE06": {"equal_mean_free_paths": 1.39, "equal_relaxation_times": -0.202}, "r²SCAN with spin–orbit coupling": {"equal_mean_free_paths": 2.81, "equal_relaxation_times": 0.591}}, "its_mean_for_equal_paths": {"sign": "All 5 methods with a value have it positive, though they share that assumption.", "range_across_methods_1e-10_m3_C": 3.82, "as_percent_of_their_mean_size": 120.0, "equal_times_give_the_opposite_sign_in": ["HSE06"]}, "from_that_mean": {"r²SCAN": {"sign": "as of holes", "Hall_density_1e22_per_cm3": 1.98, "Hall_density_per_atom": 0.43, "Hall_mobility_for_each_nm_of_path_cm2_V_s": 1.93}, "PBEsol": {"sign": "as of holes", "Hall_density_1e22_per_cm3": 1.2, "Hall_density_per_atom": 0.261, "Hall_mobility_for_each_nm_of_path_cm2_V_s": 3.28}, "LAK": {"sign": "as of holes", "Hall_density_1e22_per_cm3": 2.27, "Hall_density_per_atom": 0.494, "Hall_mobility_for_each_nm_of_path_cm2_V_s": 1.63}, "r²SCAN with spin–orbit coupling": {"sign": "as of holes", "Hall_density_1e22_per_cm3": 2.22, "Hall_density_per_atom": 0.483, "Hall_mobility_for_each_nm_of_path_cm2_V_s": 1.68}}, "by_band_in_r²SCAN_for_equal_paths": {"about": "The bands near the Fermi level, upwards in energy, but for those with next to no part. Two that a screw axis sticks together on a face of the zone count as one.", "bands": [{"percent_of_the_conductivity": 5.5, "part_of_the_mean_Hall_coefficient_1e-10_m3_C": 2.15}, {"percent_of_the_conductivity": 67.3, "part_of_the_mean_Hall_coefficient_1e-10_m3_C": 2.55}, {"percent_of_the_conductivity": 27.2, "part_of_the_mean_Hall_coefficient_1e-10_m3_C": -1.54}]}, "magnetoresistance": {"about": "The rise of the resistivity in a field, in % and to no finer than 0.001, for equal paths. It depends only on the field times the path. A mean is over fields and currents along x, y and z. These values have no lab check.", "transverse_mean": {"r²SCAN": {"100 T nm": 2.0, "1000 T nm": 46.0}, "PBEsol": {"100 T nm": 2.1, "1000 T nm": 50.0}, "LAK": {"100 T nm": 2.0, "1000 T nm": 44.0}, "HSE06": {"100 T nm": 2.2, "1000 T nm": 40.0}, "r²SCAN with spin–orbit coupling": {"100 T nm": 1.7, "1000 T nm": 44.0}}, "longitudinal_mean": {"r²SCAN": {"100 T nm": 1.1, "1000 T nm": 23.0}, "PBEsol": {"100 T nm": 1.1, "1000 T nm": 26.0}, "LAK": {"100 T nm": 1.2, "1000 T nm": 23.0}, "HSE06": {"100 T nm": 1.5, "1000 T nm": 20.0}, "r²SCAN with spin–orbit coupling": {"100 T nm": 0.88, "1000 T nm": 22.0}}}, "Fermi_surface": {"r²SCAN": {"rho_lambda_1e-16_ohm_m2": 16.4, "mean_speed_1e5_m_s": 4.18, "ballistic_conductance_1e15_S_m2": {"(001)": 0.446, "(110)": 0.459, "(111)": 0.462}}, "PBEsol": {"rho_lambda_1e-16_ohm_m2": 15.9, "mean_speed_1e5_m_s": 4.17, "ballistic_conductance_1e15_S_m2": {"(001)": 0.458, "(110)": 0.473, "(111)": 0.479}}, "LAK": {"rho_lambda_1e-16_ohm_m2": 16.8, "mean_speed_1e5_m_s": 3.97, "ballistic_conductance_1e15_S_m2": {"(001)": 0.436, "(110)": 0.447, "(111)": 0.446}}, "HSE06": {"rho_lambda_1e-16_ohm_m2": 17.4, "mean_speed_1e5_m_s": 4.42, "ballistic_conductance_1e15_S_m2": {"(001)": 0.42, "(110)": 0.433, "(111)": 0.431}}, "r²SCAN with spin–orbit coupling": {"rho_lambda_1e-16_ohm_m2": 16.7, "mean_speed_1e5_m_s": 3.92, "ballistic_conductance_1e15_S_m2": {"(001)": 0.437, "(110)": 0.449, "(111)": 0.454}}}, "at_0_K": {"Hall_coefficient_1e-10_m3_C": {"r²SCAN": {"equal_mean_free_paths": 1.95, "equal_relaxation_times": 0.677}}, "largest_change_of_a_component_with_finer_meshes_and_sheets_in_r²SCAN": {"equal_mean_free_paths": {"1e-10_m3_C": 0.002, "percent_of_the_largest_component": 0.1}, "equal_relaxation_times": {"1e-10_m3_C": 0.004, "percent_of_the_largest_component": 0.7}}}, "copper_calculated_likewise": {"Hall_coefficient_at_295_K_1e-10_m3_C": {"with_the_phonons'_scattering": {"r²SCAN": -0.399, "PBEsol": -0.389, "RPBE": -0.477}, "equal_mean_free_paths": {"r²SCAN": -0.357, "PBEsol": -0.358, "LAK": -0.35, "HSE06": -0.375}, "equal_relaxation_times": {"r²SCAN": -0.452, "PBEsol": -0.453, "LAK": -0.444, "HSE06": -0.472}}, "transverse_magnetoresistance_at_100_T_nm_percent": {"r²SCAN": 0.027, "PBEsol": 0.027, "LAK": 0.027, "HSE06": 0.028}}, "structure_in_r²SCAN": {"conventional_cell": {"lengths_A": [5.5835, 5.5835, 5.5835], "angles_deg": [90.0, 90.0, 90.0]}, "primitive_vectors_A": [[5.5835, 0.0, 0.0], [0.0, 5.5835, 0.0], [0.0, 0.0, 5.5835]], "fractional_sites": [["Zr", 0.25, 0.0, 0.5], ["Zr", 0.75, 0.0, 0.5], ["Zr", 0.5, 0.25, 0.0], ["Zr", 0.5, 0.75, 0.0], ["Zr", 0.0, 0.5, 0.25], ["Zr", 0.0, 0.5, 0.75], ["Hg", 0.0, 0.0, 0.0], ["Hg", 0.5, 0.5, 0.5]]}, "notes_on_the_results": {"doubts": ["In HSE06 the program warned of a possible lower state, with a gap or unpaired spins, though true metals can get that warning too. None was searched for."]}, "run_times": ["r²SCAN relaxation of the crystal, with a search for lower electronic states, in our DFT code (8 atoms): 36 s on 32 vCPUs (AMD EPYC).", "r²SCAN Fermi sheets at 295 K, with their orbits in a magnetic field, in our DFT code, in which at least one calculation stopped for want of memory: 20 s on 16 vCPUs (AMD EPYC).", "r²SCAN Fermi sheets at 295 K, with their orbits in a magnetic field, in our DFT code (8 atoms): 81 s on 16 vCPUs (Intel Xeon).", "r²SCAN Fermi sheets at 0 K, with their orbits in a magnetic field, in our DFT code, 2 runs (8 atoms): 28 to 73 s each on 16 vCPUs (Intel Xeon).", "PBEsol Fermi sheets at 295 K, with their orbits in a magnetic field, in our DFT code, in which at least one calculation stopped for want of memory: 44 s on 16 vCPUs (Intel Xeon).", "PBEsol Fermi sheets at 295 K, with their orbits in a magnetic field, in our DFT code (8 atoms): 55 s on 16 vCPUs (Intel Xeon).", "LAK Fermi sheets at 295 K, with their orbits in a magnetic field, in our DFT code, in which at least one calculation stopped for want of memory: 22 s on 16 vCPUs (AMD EPYC).", "LAK Fermi sheets at 295 K, with their orbits in a magnetic field, in our DFT code (8 atoms): 77 s on 16 vCPUs (Intel Xeon).", "HSE06 Fermi sheets at 295 K, with their orbits in a magnetic field, in our DFT code, in which at least one calculation stopped for want of memory: 49 s on 16 vCPUs (AMD EPYC).", "HSE06 Fermi sheets at 295 K, with their orbits in a magnetic field, in our DFT code (8 atoms): 125 s on 16 vCPUs (Intel Xeon).", "r²SCAN with spin–orbit coupling Fermi sheets at 295 K, with their orbits in a magnetic field, in our DFT code, in which at least one calculation stopped for want of memory: 158 s on 16 vCPUs (Intel Xeon).", "r²SCAN with spin–orbit coupling Fermi sheets at 295 K, with their orbits in a magnetic field, in our DFT code (8 atoms): 49 s on 16 vCPUs (Intel Xeon).", "r²SCAN Fermi sheets at 295 K, for the sum over their triangles, in our DFT code (8 atoms): 212 s on 16 vCPUs (Intel Xeon).", "PBEsol Fermi sheets at 295 K, for the sum over their triangles, in our DFT code (8 atoms): 32 s on 16 vCPUs (Intel Xeon).", "LAK Fermi sheets at 295 K, for the sum over their triangles, in our DFT code (8 atoms): 29 s on 16 vCPUs (AMD EPYC).", "HSE06 Fermi sheets at 295 K, for the sum over their triangles, in our DFT code (8 atoms): 46 s on 16 vCPUs (AMD EPYC).", "r²SCAN with spin–orbit coupling Fermi sheets at 295 K, for the sum over their triangles, in our DFT code (8 atoms): 46 s on 16 vCPUs (AMD EPYC)."]}